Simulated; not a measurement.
{"formula": "SrCu6Sn2", "space_group": "P4/mmm", "property": "Mössbauer parameters", "of": {"nucleus": "119Sn"}, "method": {"name": "r²SCAN", "program": "dft", "known_error": "In our tests its isomer shifts missed 27 measured ones by 0.12 mm/s on average, and its splittings were typically a quarter off, and too large for tin(II)."}, "notes": ["The parameters are for atoms at rest. Velocities are for the γ ray of 23.87 keV. The splitting has the sign of eQVzz, for the excited level's tabulated quadrupole moment Q of −132 mb (Stone, IAEA, INDC(NDS)-0833, 2021).", "The isomer shift is against CaSnO₃ or SnO₂, from the density at the nucleus by a straight line that is fitted to the measured shifts of 27 sites. How well it ranks similar crystals hasn't been tested.", "Spin–orbit coupling is left out, which can move the gradients at and beside Sn. In our tests it moved some heavy elements' by next to nothing, and Bi's in Bi₂Se₃ by over half."], "structure": {"cell": {"a": 4.344, "c": 8.376}, "sites": [["Sr", "1a", 0, 0, 0], ["Cu", "1b", 0, 0, 0.5], ["Cu", "1d", 0.5, 0.5, 0.5], ["Cu", "4i", 0, 0.5, 0.3484], ["Sn", "2h", 0.5, 0.5, 0.1766]], "relaxed_in": "r²SCAN", "starting_structure": "a calculated one from the Alexandria database"}, "values": {"sites": {"Sn": {"isomer_shift_mm_per_s": 1.83, "quadrupole_splitting_mm_per_s": -0.89, "Vzz_1e21_V_per_m2": 10.7, "asymmetry": 0, "Vzz_axis": "along c (towards a neighbouring Cu)"}}}, "ground_state": {"method": "r²SCAN", "program": "dft", "energy_above_hull_meV_per_atom": 98, "magnetic_order": "none"}, "notes_on_the_results": {"notes": ["By Löwdin's projections, Sn's valence shell holds 1.40 s and 3.23 p electrons, of which the p orbital along the axis of Vzz holds 0.94 electrons, and the two across it 1.15 each on average. These counts move charge from anions to cations, so they compare only between sites with like neighbours, and to about 0.03 electron. In our tests such counts followed large changes of a gradient, but not always those of about 10%. In a few test crystals an s electron was worth about +3.6 mm/s of shift, and a p electron −0.4."]}, "run_times": {"this_property": ["r²SCAN single point with electric field gradients (9 atoms, 2,560 k-points): 12 s on 16 vCPUs (AMD EPYC).", "r²SCAN single point with electric field gradients (9 atoms, 1,210 k-points): 47 s on 4 vCPUs (Intel Xeon).", "r²SCAN single point (9 atoms, 512 k-points): 42 s on 4 vCPUs (Intel Xeon).", "Together these used 9.1 vCPU-minutes."]}}